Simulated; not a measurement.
{"formula": "Mn2IBr2F", "space_group": "P3m1", "property": "Bader charges", "method": {"name": "r²SCAN+U+rVV10 (U = 1.7 eV on Mn), with Bader's analysis of the density", "program": "our DFT code", "known_error": "In our tests on over 100 crystals, our DFT code's and VASP's mean charges of an element differed by 0.01 e in the median, and by about 0.3 e at most, in perchlorates, where our DFT code's match a calculation with all the electrons."}, "notes": ["Sites are numbered by element in the order of the structure's list, and are given only where an element's atoms differ by 0.05 e or more.", "A Bader charge is not an oxidation state: in a salt it's usually smaller, and in an alloy it also counts how the atoms share the space.", "Our own script averages the atoms' charges, and gives any maximum of the density on a bond between two like atoms of a non-metal or metalloid to those atoms.", "The values leave out spin–orbit coupling.", "The remaining notes are on the crystal's structure and ground state.", "In our tests on five chlorides and bromides, the gap in r²SCAN with a U was up to 1.5 eV too narrow. We have tested no fluoride, whose gap may be several eV too narrow.", "With spin–orbit coupling a gap in r²SCAN+U+rVV10 is usually too narrow, so it needn't be nearer the real one than the gap without.", "r²SCAN+U+rVV10 can choose the wrong magnetic order, or give one to a crystal that really has none."], "caution": "The crystal's structure or ground state is in some doubt; see the notes after the results.", "values": {"mean_charges_e": {"Mn": 1.38, "I": -0.56, "Br": -0.68, "F": -0.86}, "charges_of_unlike_sites_e": {"Mn1": 1.51, "Mn2": 1.26}, "mean_basin_volumes_Å3": {"Mn": 12.2, "I": 38.5, "Br": 32.3, "F": 15.2}}, "structure": {"cell": {"a": 3.832, "c": 11.222}, "sites": [["Mn", "1a", 0, 0, 0], ["Mn", "1b", "1/3", "2/3", 0.4076], ["I", "1c", "2/3", "1/3", 0.5644], ["Br", "1a", 0, 0, 0.2691], ["Br", "1b", "1/3", "2/3", 0.8607], ["F", "1c", "2/3", "1/3", 0.058]], "relaxed_in": "r²SCAN+U+rVV10 (U = 1.7 eV on Mn)", "starting_structure": "a calculated one, made by putting other elements into a structure from the Materials Project or the Crystallography Open Database and relaxing it with the learned potential PET-OMat"}, "ground_state": {"method": "r²SCAN+U+rVV10", "program": "our DFT code", "energy_above_hull_meV_per_atom": 113, "magnetic_order": "ferrimagnetic", "kind_of_order_is_decided_in_this_method": false}, "notes_on_the_results": {"notes": ["The remaining notes are on the crystal's structure and ground state.", "The crystal's relaxation began in space group Cm with 6 atoms in the primitive cell, and ended within 0.03 Å of the higher symmetry of space group P3m1.", "The magnetic order is undecided, since the lowest states are too close to rank with confidence.", "In rougher runs, whose k-points may differ, another magnetic order lies only 0.7 meV per Mn above the one that is given, and has a gap in r²SCAN+U+rVV10 that is about 0.6 eV wider."]}, "run_times": {"this_property": ["Our DFT code, r²SCAN+U+rVV10 single point with Bader charges (6 atoms, 300 k-points, spin-polarised): 29 s on 16 vCPUs (Intel Xeon)."]}}